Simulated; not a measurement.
{"formula": "Sc3Pd2Si3", "space_group": "Cmcm", "property": "electric field gradients and quadrupole couplings", "method": {"name": "r²SCAN", "program": "our DFT code", "known_error": "In our tests on 74 crystals, 83 quadrupole couplings of various elements lay typically 10% from the measured ones, and within 25% four times in five, though small ones can be far off."}, "notes": ["The gradients are for atoms at rest. Vzz is the tensor's principal value of largest size. A coupling is the size of eQVzz/h, for the isotope's tabulated quadrupole moment Q (Stone, IAEA, INDC(NDS)-0833, 2021). A site's number counts its element's sites in the structure's order.", "The gradient at Pd is what is left of large parts that cancel. In our repeats of gradients over 0.3 × 10²¹ V/m² that passed our other checks, our DFT code's and VASP's sizes differed by over a quarter at 3 of 36 sites of Pd and 12 of 55 of Pt."], "caution": "Some of these results are doubtful; see the notes after them.", "values": {"sites": {"Sc1": {"Vzz_1e21_V_per_m2": -3.33, "asymmetry": 0.29, "Vzz_axis": "along c (towards a neighbouring Si)", "isotope": "45Sc", "quadrupole_coupling_size_MHz": 17.7, "highest_NQR_line_MHz": 3.76}, "Sc2": {"Vzz_1e21_V_per_m2": 1.08, "asymmetry": 0.02, "Vzz_axis": "at 71° to its shortest bond (to Si)", "isotope": "45Sc", "quadrupole_coupling_size_MHz": 5.76, "highest_NQR_line_MHz": 1.23}, "Pd": {"Vzz_1e21_V_per_m2": 4.84, "asymmetry": 0.56, "isotope": "105Pd", "quadrupole_coupling_size_MHz": 77.2, "highest_NQR_line_MHz": 22.0}, "Si1": {"Vzz_1e21_V_per_m2": -1.58, "asymmetry": 0.09}, "Si2": {"Vzz_1e21_V_per_m2": 1.82, "asymmetry": 0.75}}}, "structure": {"cell": {"a": 4.056, "b": 10.133, "c": 13.256}, "sites": [["Sc", "4c", 0, 0.1459, 0.25], ["Sc", "8f", 0, 0.4227, 0.1132], ["Pd", "8f", 0, 0.2852, 0.5923], ["Si", "4c", 0, 0.853, 0.25], ["Si", "8f", 0, 0.1027, 0.0418]], "relaxed_in": "r²SCAN", "starting_structure": "a calculated one from the Open Quantum Materials Database"}, "ground_state": {"method": "r²SCAN", "program": "our DFT code", "energy_above_hull_meV_per_atom": 5, "magnetic_order": "none"}, "notes_on_the_results": {"notes": ["At Pd, Si1 and Si2, a coarser mesh of k-points may change the gradient by up to a quarter, or by 0.04 × 10²¹ V/m² where it is small."]}, "run_times": {"this_property": ["Our DFT code, r²SCAN single point with electric field gradients, 2 runs (16 atoms): 13 s (320 k-points) and 20 s (768 k-points) on 16 vCPUs (AMD EPYC)."]}}